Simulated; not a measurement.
{"formula": "Mg8B5N10I", "space_group": "Imma", "property": "point defect", "of": {"defect": "Si on B's site", "site": ["B", "8h", 0, 0.0443, 0.6481]}, "method": {"name": "r²SCAN supercell at one k-point, searched from several starting structures in PBEsol, corrected for its size, and set against HSE06's band edges", "program": "VASP 6.6.1, with our DFT code for the band edges and the permittivity, and pydefect 0.10.1 for the correction"}, "notes": ["Charges from +1 to −1 were calculated, in a supercell of 96 atoms whose images lie 9.9 Å apart. There, at one mean-value k-point, away from Γ, VASP relaxed twelve defect structures with PBEsol, and then, with r²SCAN, the best at each charge that the defect held. A relaxation stops, often at its first step in the second functional, once it is predicted to gain under 4 meV more in the first or 8 meV in the second, and that gain is counted. One that runs out of steps may have up to 50 meV left. The size correction (after Kumagai and Oba) uses a static permittivity of 5.2 to 7.2 by axis. Of three sites it is on the one that is lowest at a charge of +1, by 0.18 and 0.85 eV in PBEsol. Its other charges were started only there, and on another site its levels may differ.", "The remaining notes are on the crystal's structure and ground state.", "The gap in r²SCAN is typically 20 to 30% too narrow, by our tests."], "caution": "Some of these results are doubtful; see the notes after them.", "values": {"host_band_gap_eV": 3.93, "stable_charges": [1, 0, -1], "transition_levels": [{"charges": "+1/0", "above_valence_band_eV": 2.26, "below_conduction_band_eV": 1.68}, {"charges": "0/-1", "above_valence_band_eV": 3.14, "below_conduction_band_eV": 0.79}], "formation_energy_with_fermi_level_at_valence_band_top_eV": {"+1": 0.83, "0": 3.09, "-1": 6.23}, "formation_energy_with_fermi_level_in_mid_gap_eV": 2.8, "growth_for_these_energies": {"favours_the_defect": "most", "chemical_potentials_from_elements_at_0_K_eV": {"Si": -0.87, "B": -0.45}, "in_equilibrium_with": ["the phases into which the crystal would decompose, in its place", "elemental Mg", "solid BN from the Materials Project", "solid Mg₃N₂ from the Materials Project", "solid MgSiN₂ from the Materials Project"]}, "unpaired_electrons": {"+1": 0, "0": 1, "-1": 0}, "capture_of_a_carrier": {"charge_before": 0, "captures": "hole", "zero_phonon_line_eV": 2.26, "relaxation_energy_eV": 1.36, "mean_phonon_energy_meV": 48, "huang_rhys_factor": null, "classical_barrier_to_nonradiative_capture_eV": 0.15, "emission_peak_if_radiative_eV": 0.9, "emission_width_at_300_K_eV": 0.71}}, "structure": {"cell": {"a": 9.347, "b": 13.526, "c": 11.18}, "sites": [["Mg", "8f", 0.2487, 0, 0], ["Mg", "8g", 0.25, 0.0657, 0.25], ["Mg", "8g", 0.25, 0.6452, 0.25], ["Mg", "8i", 0.2039, 0.25, 0.0252], ["B", "4e", 0, 0.25, 0.8463], ["B", "8h", 0, 0.0443, 0.6481], ["B", "8h", 0, 0.1138, 0.0994], ["N", "8i", 0.1425, 0.25, 0.8492], ["N", "16j", 0.1424, 0.0432, 0.65], ["N", "16j", 0.1431, 0.1152, 0.0972], ["I", "4e", 0, 0.25, 0.4031]], "relaxed_in": "r²SCAN", "starting_structure": "a measured one from the Crystallography Open Database"}, "ground_state": {"method": "r²SCAN", "program": "our DFT code", "energy_above_hull_meV_per_atom": 13, "magnetic_order": "none"}, "notes_on_the_results": {"notes": ["Aligned by the mean electrostatic potential, HSE06's valence-band top lies 0.57 eV below r²SCAN's, and its conduction-band bottom 0.19 eV above r²SCAN's, whose gap is 3.17 eV with the supercell's settings. These values leave out spin–orbit coupling, which hardly changes the ground state's gap. Unless it is said below, a deep level stays put while those edges move, so its depth changes by that edge's shift.", "At a charge of +1, it has 2 N at 1.60 Å, where B had 2 N at 1.33 Å, and lies 0.5 Å off the site. At a charge of 0, with one unpaired electron and 77% of the atoms' spin on one Si and two N, it has 2 N at 1.63 Å, where B had 2 N at 1.33 Å, and lies 0.7 Å off the site. At a charge of −1, it has 2 N at 1.64 Å, where B had 2 N at 1.33 Å, and lies 0.8 Å off the site.", "These energies put the crystal 13 meV per atom above its competing phases of other formulas, which is within the functional's error, so it is taken as level with them, which narrows the chemical potentials' range or fixes them.", "At a charge of 0 the defect can capture a hole from the valence-band top, which frees 2.26 eV. The atoms then move, by 9.3 amu^½ Å in mass-weighted distance, and give 1.36 eV to phonons, so the emission peaks at 0.90 eV. Of that relaxation, 0.22 eV is the correction for the cell's size, mostly for the ions' polarisation beyond it. The motion and its forces are only those within the cell. By the forces that set off that motion, the phonons' mean energy is 48 meV, and so the Huang–Rhys factor is 28. That makes the band 0.60 eV wide at half its height in the cold, and 0.71 eV at 300 K. The two states' parabolas cross 0.15 eV up, which is the classical barrier to capture without light. Any error in HSE06's gap passes into these energies. Stiff modes rule the phonons' mean energy, and far softer ones the atoms' motion, so that Huang–Rhys factor can't be trusted. The hole is taken from its band's edge, though by this method it first traps itself in this crystal, by 0.33 eV, which would lower the zero-phonon line by as much. In our tests in GaN, this method's emission peaks were 0.15 to 0.9 eV too low.", "I₂ and N₂ are taken as no richer than at 1000 K and 1 bar, and all else is at 0 K. The supercell's shape and volume were held, and the strain around this Si reaches its images, so the formation energies may be too high or too low.", "Only the nearest neighbours are listed, so longer bonds may be left out. HSE06 often makes so wide a gap too narrow, by a few tenths of an eV or, in the widest, by over 2 eV, so levels may lie further from one edge or both than is given, and one just inside the true gap may be missed. The edges' error also passes into the formation energies of charged states, and of those with a shallow or localised carrier."], "on_the_method": {"known_error": "Twenty donors' levels were 0.15 eV from measured ones on average, but the seven deeper than 0.1 eV were 0.4 off and the worst 1.4; formation energies were 0.5 eV off for Schottky and Frenkel pairs, nearly all in halides, and a like calculation of neutral oxygen vacancies was 0.8 eV off."}}, "run_times": {"this_property": ["Our DFT code, HSE06 single point (48 atoms, 2×2×2 k-mesh): 2.1 min on 16 vCPUs (Intel Xeon).", "Our DFT code, r²SCAN single point with band energies (48 atoms, 3×3×3 k-mesh, bands at 4 k-points): 8 s on 16 vCPUs (AMD EPYC).", "Our DFT code, r²SCAN DFPT Γ-point phonons, permittivity and Born charges with their ground state (48 atoms, 16 k-points, further k-points of its own for the field's response): 1.8 min on 16 vCPUs (AMD EPYC).", "pydefect, finite-size charge corrections, 13 runs: 2 to 3 s each on 4 vCPUs (AMD EPYC), summing to 38 s.", "Its runs, timed or not, include those on the perfect crystal, and any on an element, but not those behind its hull of competing phases."]}}